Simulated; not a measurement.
{"formula": "BaSrCo2O6", "space_group": "P-6m2", "property": "effective masses", "method": {"name": "r²SCAN+U without spin–orbit coupling or phonons, as the bare bands' conductivity masses, averaged over each edge's carriers at 300 K", "program": "The DFT code and BoltzTraP2 26.3.1"}, "notes": ["A carrier's mass is the harmonic mean over directions.", "The distance to the next band is the least at one k-point, among the states within 0.1 eV of the edge.", "The masses are averaged over magnetic domains.", "A density-of-states mass is that of one band with both spins which would hold as many carriers.", "The moments are held in their order, which a real crystal may have lost at 300 K. Another order, even of nearly the same energy, can halve or double a heavy mass.", "These masses can depend strongly on the U, and with the same U two codes differed by a quarter in one of our tests. Real carriers in such a crystal may hop as small polarons, which are left out.", "The remaining notes are on the crystal's structure and ground state.", "In our tests on oxides, the gap in r²SCAN with a U missed measured ones by 0.5 eV on average, and was about as often too wide as too narrow.", "r²SCAN+U can choose the wrong magnetic order, or give one to a crystal that really has none."], "caution": "Some of these results are doubtful; see the notes after them.", "structure": {"cell": {"a": 5.547, "c": 4.736}, "sites": [["Ba", "1a", 0, 0, 0], ["Sr", "1d", "1/3", "2/3", 0.5], ["Co", "2i", "2/3", "1/3", 0.2496], ["O", "3j", 0.5153, 0.4847, 0], ["O", "3k", 0.8172, 0.1828, 0.5]], "relaxed_in": "r²SCAN+U (U = 2.3 eV on Co)", "starting_structure": "a calculated one from the Materials Project"}, "values": {"electron_mass_mₑ": 15, "electron_masses_by_direction_mₑ": {"in the ab plane": 44, "along c": 6.2}, "electron_density_of_states_mass_mₑ": 12, "effective_density_of_conduction_states_at_300_K_per_cm3": 1e+21, "conduction_bottom_at": "A", "distance_to_the_next_conduction_band_of_its_spin_eV": 0.0, "distance_to_the_conduction_bottom_of_the_other_spin_eV": 0.29, "hole_mass_mₑ": 2.8, "hole_masses_by_direction_mₑ": {"in the ab plane": 2.4, "along c": 4.2}, "hole_density_of_states_mass_mₑ": 3.7, "effective_density_of_valence_states_at_300_K_per_cm3": 1.8e+20, "valence_top_at": "Γ", "distance_to_the_next_valence_band_of_its_spin_eV": 0.26, "distance_to_the_valence_top_of_the_other_spin_eV": 0.25}, "ground_state": {"method": "r²SCAN+U", "program": "dft", "energy_above_hull_meV_per_atom": 21, "magnetic_order": "ferromagnetic", "kind_of_order_is_decided_in_this_method": false}, "notes_on_the_results": {"notes": ["HSE06 puts the conduction bottom at Γ, so the electrons' masses may differ from these.", "The gap of these bands, 1.35 eV, is well under HSE06's, 2.67, but HSE06 can overstate the gaps of such compounds, so either may be the nearer.", "The remaining notes are on the crystal's structure and ground state.", "The magnetic order is undecided, since the lowest states are too close to rank with confidence."], "on_the_method": {"known_error": "We have no test on magnets or on bands as narrow as its electrons', whose masses depend strongly on the functional and the U, and whose real carriers often hop as small polarons."}}, "run_times": {"this_property": ["r²SCAN+U single point with band energies, 5 runs (10 atoms, 300 k-points, spin-polarised): from 21 s (bands at 83 k-points) to 75 s (bands at 320 k-points) on 16 vCPUs, summing to 3.7 min.", "r²SCAN+U single point with band energies (10 atoms, 300 k-points, bands at 1 k-point, spin-polarised): 23 s on 4 vCPUs (AMD EPYC).", "BoltzTraP2, band interpolation and Boltzmann transport (10 atoms, 8 bands, 583 irreducible k-points): 10 s on 4 vCPUs (AMD EPYC).", "Together these used 61 vCPU-minutes."]}}